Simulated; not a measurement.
{"formula": "Cd3SeS2", "space_group": "Fdd2", "property": "point defect", "of": {"defect": "S on Cd's site", "site": ["Cd", "16b", 0.007, 0.0815, 0.5045]}, "method": {"name": "r²SCAN+rVV10 supercell at one k-point, searched from several starting structures in PBEsol, corrected for its size, and set against HSE06's band edges", "program": "VASP 6.6.1, with our DFT code for the band edges and the permittivity, and pydefect 0.10.1 for the correction"}, "notes": ["The remaining notes are on the crystal's structure and ground state.", "The gap in r²SCAN+rVV10 is typically 20 to 30% too narrow, by our tests."], "caution": "Some of these results are doubtful; see the notes after them.", "structure": {"cell": {"a": 8.391, "b": 25.18, "c": 11.857}, "sites": [["Cd", "16b", 0.0003, 0.2462, 0], ["Cd", "16b", 0.007, 0.0815, 0.5045], ["Cd", "16b", 0.0073, 0.4174, 0.5066], ["Se", "16b", 0.0007, 0.3317, 0.1283], ["S", "8a", 0, 0, 0.1292], ["S", "8a", 0, 0, 0.6293], ["S", "16b", 0.0004, 0.1656, 0.1284]], "relaxed_in": "r²SCAN+rVV10", "starting_structure": "a calculated one from the Alexandria database"}, "values": {"host_band_gap_eV": 1.89, "stable_charges": [2, 1, 0, -1, -2], "transition_levels": [{"charges": "+2/+1", "above_valence_band_eV": 0.23, "below_conduction_band_eV": 1.66}, {"charges": "+1/0", "above_valence_band_eV": 0.53, "below_conduction_band_eV": 1.36}, {"charges": "0/-1", "above_valence_band_eV": 1.47, "below_conduction_band_eV": 0.42}, {"charges": "-1/-2", "above_valence_band_eV": 1.75, "below_conduction_band_eV": 0.15}], "formation_energy_with_fermi_level_at_valence_band_top_eV": {"+2": 1.39, "+1": 1.62, "0": 2.15, "-1": 3.62, "-2": 5.37}, "formation_energy_with_fermi_level_in_mid_gap_eV": 2.15, "growth_for_these_energies": {"favours_the_defect": "most", "chemical_potentials_from_elements_at_0_K_eV": {"S": -0.12, "Cd": -1.45}, "in_equilibrium_with": ["elemental Se", "solid CdS from the Materials Project", "solid CdSe from the Materials Project"]}, "opposite_growth": {"chemical_potentials_from_elements_at_0_K_eV": {"S": -1.57, "Cd": 0.0}, "in_equilibrium_with": ["elemental Cd", "solid CdS from the Materials Project"], "adds_to_formation_energy_eV": 2.9}, "unpaired_electrons": {"+2": 0, "+1": 1, "0": 0, "-1": 1, "-2": 0}, "capture_of_a_carrier": {"charge_before": 1, "captures": "electron", "zero_phonon_line_eV": 1.36, "relaxation_energy_eV": 0.66, "mean_phonon_energy_meV": 22, "huang_rhys_factor": 30.2, "classical_barrier_to_nonradiative_capture_eV": 0.19, "emission_peak_if_radiative_eV": 0.7, "emission_width_at_300_K_eV": 0.45}}, "ground_state": {"method": "r²SCAN+rVV10", "program": "our DFT code", "energy_above_hull_meV_per_atom": 5, "magnetic_order": "none"}, "notes_on_the_results": {"notes": ["Charges from +4 to −2 were calculated, in a supercell of 72 atoms whose images lie 11.9 Å apart. There, at one mean-value k-point, away from Γ, VASP relaxed 29 defect structures with PBEsol, and then, with r²SCAN+rVV10, the best at each charge that the defect held. A relaxation stops, often at its first step in the second functional, once it is predicted to gain under 4 meV more in the first or 8 meV in the second, and that gain is counted. One that runs out of steps may have up to 50 meV left. The size correction (after Kumagai and Oba) uses a static permittivity of 9.3. Of three sites it is on the one that is lowest at a charge of +4, by 0.17 and 0.22 eV in PBEsol. Its other charges were started only there, and on another site its levels may differ.", "Aligned by the mean electrostatic potential, HSE06's valence-band top lies 0.33 eV below r²SCAN+rVV10's, and its conduction-band bottom 0.26 eV above r²SCAN+rVV10's, whose gap is 1.31 eV with the supercell's settings. Unless it is said below, a deep level stays put while those edges move, so its depth changes by that edge's shift.", "At a charge of +2, it has 1 S at 2.09 Å and 2 Se at 2.38 to 2.50 Å, where Cd had 2 S at 2.53 Å and 2 Se at 2.63 Å (of which 1 S is now 2.79 Å away). At a charge of +1, with one unpaired electron and 74% of the atoms' spin on two S and one Se, it has 1 S at 2.12 Å and 2 Se at 2.42 to 2.66 Å, where Cd had 2 S at 2.53 Å and 2 Se at 2.63 Å (of which 1 S is now 3.03 Å away), and lies 0.5 Å off the site. At a charge of 0, it has 2 Se at 2.41 to 2.47 Å and 1 S at 2.41 Å, where Cd had 2 S at 2.53 Å and 2 Se at 2.63 Å (of which 1 S is now 3.33 Å away), and lies 0.9 Å off the site. At a charge of −1, with one unpaired electron and 51% of the atoms' spin on one S, it has 1 S at 2.11 Å, where Cd had 2 S at 2.53 Å and 2 Se at 2.63 Å (of which 2 Se are now 2.94 to 2.98 Å away and 1 S is now 3.49 Å away), and lies 1.4 Å off the site, and one S atom has moved 0.7 Å away from the defect's site. At a charge of −2, it has 1 S at 2.10 Å and 1 Cd at 2.49 Å, where Cd had 2 S at 2.53 Å and 2 Se at 2.63 Å (of which 2 Se are now 3.12 to 3.42 Å away and 1 S is now 3.69 Å away), and lies 1.8 Å off the site, and one S atom has moved 1.1 Å away from the defect's site.", "These energies put the crystal 5 meV per atom above its competing phases of other formulas, which is within the functional's error, so it is taken as level with them, which narrows the chemical potentials' range or fixes them.", "At a charge of +1 the defect can capture an electron from the conduction-band bottom, which frees 1.36 eV. The atoms then move, by 10.1 amu^½ Å in mass-weighted distance, and give 0.66 eV to phonons, so the emission peaks at 0.70 eV. Of that relaxation, 0.09 eV is the correction for the cell's size, mostly for the ions' polarisation beyond it. The motion and its forces are only those within the cell. By the forces that set off that motion, the phonons' mean energy is 22 meV, and so the Huang–Rhys factor is 30. That makes the band 0.28 eV wide at half its height in the cold, and 0.45 eV at 300 K. The two states' parabolas cross 0.19 eV up, which is the classical barrier to capture without light. Any error in HSE06's gap passes into these energies. Stiff modes rule the phonons' mean energy, so the Huang–Rhys factor is a lower bound. In our tests in GaN, this method's emission peaks were 0.15 to 0.9 eV too low.", "That near the valence-band top, and at so high a charge, (+2/+1) may not lie in the gap at all, given the error of the correction for the cell's size. That near the conduction-band bottom, and at so high a charge, (−1/−2) may not lie in the gap at all, given the error of the correction for the cell's size.", "The level (+2/+1) lies inside r²SCAN's own valence band, and would leave the gap if it moved with that edge to HSE06's. The level (−1/−2) lies inside r²SCAN's own conduction band, and would leave the gap if it moved with that edge to HSE06's. Only the nearest neighbours are listed, so longer bonds may be left out."], "on_the_method": {"known_error": "This sort of defect wasn't checked systematically, but donors' levels deeper than 0.1 eV were 0.4 eV from measured ones on average, and anion vacancies' 0.6 eV; formation energies were 0.5 eV off for Schottky and Frenkel pairs, nearly all in halides, and a like calculation of neutral oxygen vacancies was 0.8 eV off."}}, "run_times": {"this_property": ["Our DFT code, r²SCAN single point (24 atoms, 25 k-points): 76 s on 4 vCPUs (AMD EPYC).", "Our DFT code, r²SCAN single point (24 atoms, 75 k-points): 25 s on 16 vCPUs (AMD EPYC).", "Our DFT code, r²SCAN single point with band energies (24 atoms, 25 k-points, bands at 33 k-points): 31 s on 16 vCPUs (AMD EPYC).", "Our DFT code, r²SCAN single point with band energies (24 atoms, 25 k-points, bands at 4 k-points): 43 s on 4 vCPUs (AMD EPYC).", "Our DFT code, HSE06 single point (24 atoms, 32 k-points): 5.1 min on 32 vCPUs (AMD EPYC).", "Our DFT code, r²SCAN single point with band energies (24 atoms, 32 k-points, bands at 4 k-points): 32 s on 4 vCPUs (AMD EPYC).", "Our DFT code, r²SCAN DFPT Γ-point phonons, permittivity and Born charges with their ground state (24 atoms, 48 k-points, 160-point k-mesh for the density and further k-points of its own for the field's response): 8.0 min on 16 vCPUs (AMD EPYC).", "pydefect, finite-size charge corrections, 28 runs: 2 to 3 s each on 4 vCPUs (AMD EPYC), summing to 61 s.", "Its runs, timed or not, include those on the perfect crystal, and any on an element, but not those behind its hull of competing phases."]}}